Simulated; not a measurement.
{"formula": "B2AsP", "space_group": "I-42d", "property": "Raman spectrum", "method": {"name": "harmonic modes at Γ, from force constants, Born charges and Raman tensors by perturbation theory in r²SCAN, with Placzek's formula for a powder's areas at 532 nm and 300 K, off resonance", "program": "The DFT code, with our own scripts for the modes, their symmetries and their areas", "known_error": "In our tests on 40 insulators, half of 110 measured Raman lines were met within 1.4%, and nine in ten within 7%; the line of largest area was the one that is measured strongest in 8 of 10 crystals (whose spectra we took from memory), and no efficiency was set against a measured one."}, "notes": ["Strongest means of largest area. Widths aren't calculated, and a narrow line may stand taller.", "Only a few kinds of bond are examined in naming a mode's motion, so it may also stretch others.", "Polar modes are given at their transverse frequencies, with only the Raman area that is scattered within about 15 cm⁻¹ of those. Their longitudinal and oblique waves scatter at other frequencies, and are left out of the lines, the total and the shares.", "The remaining notes are on the crystal's structure and ground state.", "The gap in r²SCAN is typically 20 to 30% too narrow, by our tests."], "caution": "Some of these results are doubtful; see the notes after them.", "structure": {"cell": {"a": 4.659, "c": 9.305}, "sites": [["B", "8d", 0.2684, 0.25, 0.125], ["As", "4a", 0, 0, 0], ["P", "4b", 0, 0, 0.5]], "relaxed_in": "r²SCAN", "starting_structure": "a calculated one from the Alexandria database"}, "values": {"lines_allowed_by_symmetry": 13, "strongest_line_cm-1": 774, "strongest_line_percent_of_area": 38, "strongest_line_efficiency_1e-9_per_cm_per_sr": 1600, "total_efficiency_1e-9_per_cm_per_sr": 4300, "lines": [{"frequency_cm-1": 224, "symmetry": "E", "area_percent_of_strongest": "<1", "kinetic_energy_and_motion": "As 88%"}, {"frequency_cm-1": 262, "symmetry": "B1", "area_percent_of_strongest": 1, "kinetic_energy_and_motion": "As 89%"}, {"frequency_cm-1": 301, "symmetry": "B2", "area_percent_of_strongest": "<1", "kinetic_energy_and_motion": "P 55%, As 35%"}, {"frequency_cm-1": 348, "symmetry": "E", "area_percent_of_strongest": 5, "kinetic_energy_and_motion": "P 54%, As 35%"}, {"frequency_cm-1": 391, "symmetry": "E", "area_percent_of_strongest": "<1", "kinetic_energy_and_motion": "P 81%"}, {"frequency_cm-1": 472, "symmetry": "B1", "area_percent_of_strongest": "<1", "kinetic_energy_and_motion": "P 86%"}, {"frequency_cm-1": 637, "symmetry": "E", "area_percent_of_strongest": 18, "kinetic_energy_and_motion": "B 93%; stretches B–As"}, {"frequency_cm-1": 645, "symmetry": "A1", "area_percent_of_strongest": 38, "kinetic_energy_and_motion": "B 100%; stretches B–As and B–P"}, {"frequency_cm-1": 693, "symmetry": "E", "area_percent_of_strongest": 23, "kinetic_energy_and_motion": "B 85%; stretches B–P"}, {"frequency_cm-1": 718, "symmetry": "B2", "area_percent_of_strongest": 52, "kinetic_energy_and_motion": "B 94%; stretches B–As"}, {"frequency_cm-1": 745, "symmetry": "B1", "area_percent_of_strongest": 1, "kinetic_energy_and_motion": "B 93%; stretches B–As and B–P"}, {"frequency_cm-1": 774, "symmetry": "E", "area_percent_of_strongest": 100, "kinetic_energy_and_motion": "B 76%, P 22%; stretches B–P"}, {"frequency_cm-1": 791, "symmetry": "B2", "area_percent_of_strongest": 21, "kinetic_energy_and_motion": "B 80%, P 19%; stretches B–P"}], "optical_modes_by_where_symmetry_allows_them": {"Raman": "A1 + 3B1", "Raman and infrared": "3B2 + 6E", "neither Raman nor infrared": "2A2"}, "mean_electronic_permittivity": 9.12}, "ground_state": {"method": "r²SCAN", "program": "dft", "energy_above_hull_meV_per_atom": 17, "magnetic_order": "none"}, "notes_on_the_results": {"notes": ["With a least direct gap of only 1.56 eV in r²SCAN, the Raman strengths are rough, and in our test a gap of 1.2 eV gave ZnO the wrong strongest line. They grow fast as a gap narrows, so any error in the gap shows in them, and a laser of 2.33 eV that is near the real gap, or above it, gives other strengths, by resonance.", "A separate calculation of its harmonic spectrum, by frozen waves, found no imaginary mode at its own wavevectors."]}, "run_times": {"this_property": ["r²SCAN DFPT Γ-point phonons, permittivity and Born charges with their ground state (8 atoms, 128 k-points, 432-point k-mesh for the density and further k-points of its own for the field's response): 41 s on 4 vCPUs (Intel Xeon 6975P-C).", "r²SCAN DFPT Raman tensors and χ⁽²⁾ with their ground state (8 atoms, 5×5×5 k-mesh, 12×12×12 k-mesh for the density and further k-points of its own for the field's response): 1.8 min on 16 vCPUs (AMD EPYC).", "Together these used 32 vCPU-minutes."]}}